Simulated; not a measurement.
{"formula": "Ba8Rh3Au", "space_group": "R-3m", "property": "orbital make-up of the electronic states", "method": {"name": "r²SCAN+rVV10, with Löwdin's projections of the states", "program": "our DFT code", "known_error": "In our tests on 61 crystals, our DFT code and VASP agreed within 0.05 eV on a centre and 1 point on a share nine times in ten, but another choice of orbitals often changes a share by 10 to 60% of itself, and typically moves a centre by 0.1 eV, or by 0.3 for an early metal's d and 0.7 for a metal's p."}, "notes": ["Our DFT code projects the states on free atoms' orbitals, made orthogonal by Löwdin's method, and our own script averages over energy, so counts and shares are approximate.", "The values leave out spin–orbit coupling."], "caution": "Some of these results are doubtful; see the notes after them.", "structure": {"cell": {"a": 9.104, "c": 21.238}, "sites": [["Ba", "6c", 0, 0, 0.2442], ["Ba", "18h", 0.1571, 0.8429, 0.0903], ["Rh", "9d", 0.5, 0, 0.5], ["Au", "3b", 0, 0, 0.5]], "relaxed_in": "r²SCAN+rVV10", "starting_structure": "a calculated one from the Alexandria database"}, "values": {"filled_shells": null, "shares_at_the_fermi_level_percent": null}, "ground_state": {"method": "r²SCAN+rVV10", "program": "our DFT code", "energy_above_hull_meV_per_atom": 23, "magnetic_order": "none"}, "notes_on_the_results": {"notes": ["A run for this analysis departs from the ground state's: a moment differs by 0.28 μB. So one of the two isn't converged, or they are in different states. For that reason its figures, which follow, don't count as the crystal's values. Filled states per atom, of the shells that this analysis covers, with their centre, and in brackets their mean energies around the 10% and the 90% mark: Ba 5p, 6.0 electrons at −13.82 eV (−14.11 to −13.59); Rh 4d, 9.1 electrons at −1.54 eV (−1.90 to −1.23); Au 5d, 9.8 electrons at −4.78 eV (−4.85 to −4.72). Energies are from the Fermi level, and states are counted down to −12 eV, or −17 for Ba 5p. A shell may have gaps between its marks, and a little weight in a distant band can pull either one far out.", "A run for this analysis departs from the ground state's: a moment differs by 0.28 μB. So one of the two isn't converged, or they are in different states. For that reason its figures, which follow, don't count as the crystal's values. States at the Fermi level, per eV and per atom of each element: Ba 5d 0.590, Rh 4d 0.131 and Au 5d 0.016. So the states there are 64% Ba 5d, 5% Rh 4d and 30% in other orbitals. The d shell of Ba is wide enough to take in part of its neighbours' states, so its share can be too high. All the states, of both spins, per eV and atom: 0.615 at the Fermi level. Below it they average 0.712 over 0.3 eV and 1.268 over 1.5 eV, and above it 0.453 and 0.828. Within 1.5 eV of the Fermi level, and averaged over about 0.1 eV, that density is highest (4.85) at the lower end of that range. It is lowest (0.42) at +0.20 eV.", "The remaining notes are on the crystal's structure and ground state.", "No moments are counted, by the atomic spheres and the net moment, but the run that gives the ground state's energy is spin-polarised, which the real crystal may not be. Its spin density's absolute value adds up to 0.08 μB per atom. Other results here may be for a state without spin."]}, "run_times": {"this_property": ["Our DFT code, r²SCAN+rVV10 single point with density of states, 4 runs (12 atoms, 9×9×9 k-mesh for the density of states, spin-polarised): from 1.8 min (5×5×5 k-mesh) to 5.6 min (8×8×8 k-mesh) on 16 vCPUs (AMD EPYC), summing to 15 min.", "Of these, the runs added for the analysis of the shells (methods run: r²SCAN+rVV10) used 1.7 vCPU-hours.", "Of these, the runs added for the analysis of the Fermi level (methods run: r²SCAN+rVV10) used 2.2 vCPU-hours.", "A calculation may also rest on runs that weren't added for it."]}}